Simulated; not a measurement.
{"series": "The ions of TiCpX3, in the gas", "what_changes": "the ligand X", "about": "These values are gathered from the members' own records, and the series may have further members that aren't given here. A pair of members is compared in the methods that have both. The methods disagree on it if two put it in opposite orders, each by more than any stated margin, and it's otherwise too close to tell if one is within that margin. Signs are counted likewise. A percentage is null where the mean size is within the margin. Agreement between methods doesn't show that they're right.", "quantities": [{"quantity": "the vertical ionisation energy, in eV", "methods_and_checks": ["Single points in PySCF, in a triple-zeta basis with diffuse functions (quadruple zeta for CCSD(T)), on ωB97X-D3(BJ) structures, with a shared spin–orbit shift and, unless the value is vertical, zero-point energy. A member may never have been made. The check that follows covers only the members that are marked as within it. On 24 measured vertical ionisation energies of transition metals' compounds (d⁰ and d¹⁰ halides and oxides, metallocenes and two carbonyls), ωB97M-V is off by a mean of 0.22 eV (2.3%), which passes the limit of 5% that was set beforehand, as do its trends."], "members": [{"member": "TiCpH3 (X = H)", "ωB97M-V": 9.72, "PBE0-D3(BJ)": 9.61, "r²SCAN-D4": 9.53, "B2GP-PLYP-D3(BJ)": 9.82, "CCSD(T)": 9.83}, {"member": "TiCpMe3 (X = Me)", "ωB97M-V": 9.07, "PBE0-D3(BJ)": 8.77, "r²SCAN-D4": 8.53, "B2GP-PLYP-D3(BJ)": 9.1}, {"member": "TiCpF3 (X = F)", "ωB97M-V": 9.95, "PBE0-D3(BJ)": 9.9, "r²SCAN-D4": 9.74, "B2GP-PLYP-D3(BJ)": 9.99}, {"member": "TiCpCl3 (X = Cl)", "ωB97M-V": 9.76, "PBE0-D3(BJ)": 9.52, "r²SCAN-D4": 9.32, "B2GP-PLYP-D3(BJ)": 9.69}, {"member": "TiCpBr3 (X = Br)", "ωB97M-V": 9.41, "PBE0-D3(BJ)": 9.08, "r²SCAN-D4": 8.91, "B2GP-PLYP-D3(BJ)": 9.2}, {"member": "TiCp(NH2)3 (X = NH2, amido)", "ωB97M-V": 8.38, "PBE0-D3(BJ)": 8.06, "r²SCAN-D4": 7.9, "B2GP-PLYP-D3(BJ)": 8.31}, {"member": "TiCp(NMe2)3 (X = NMe2, dimethylamido)", "ωB97M-V": 7.05, "PBE0-D3(BJ)": 6.74, "r²SCAN-D4": 6.57, "B2GP-PLYP-D3(BJ)": 6.94}, {"member": "TiCp(OH)3 (X = OH, hydroxo)", "ωB97M-V": 9.14, "PBE0-D3(BJ)": 9.01, "r²SCAN-D4": 8.83, "B2GP-PLYP-D3(BJ)": 9.14}, {"member": "TiCp(OMe)3 (X = OMe, methoxo)", "ωB97M-V": 8.69, "PBE0-D3(BJ)": 8.37, "r²SCAN-D4": 8.13, "B2GP-PLYP-D3(BJ)": 8.55}], "agreement": {"margin": 0.05, "all methods": {"on_each_member's_sign": {"agree": 9, "disagree": 0}, "on_each_pair's_order": {"agree": 34, "disagree": 0, "too_close_to_tell": 2}}, "PBE0-D3(BJ) against ωB97M-V": {"on_each_member's_sign": {"agree": 9, "disagree": 0}, "on_each_pair's_order": {"agree": 35, "disagree": 0, "too_close_to_tell": 1}, "mean_difference": -0.234, "mean_absolute_difference_as_percent_of_the_mean_size": 2.6, "mean_absolute_difference_in_changes_between_members_as_percent_of_their_mean_size": 12.1}, "r²SCAN-D4 against ωB97M-V": {"on_each_member's_sign": {"agree": 9, "disagree": 0}, "on_each_pair's_order": {"agree": 35, "disagree": 0, "too_close_to_tell": 1}, "mean_difference": -0.412, "mean_absolute_difference_as_percent_of_the_mean_size": 4.6, "mean_absolute_difference_in_changes_between_members_as_percent_of_their_mean_size": 15.9}, "B2GP-PLYP-D3(BJ) against ωB97M-V": {"on_each_member's_sign": {"agree": 9, "disagree": 0}, "on_each_pair's_order": {"agree": 34, "disagree": 0, "too_close_to_tell": 2}, "mean_difference": -0.0478, "mean_absolute_difference_as_percent_of_the_mean_size": 0.9, "mean_absolute_difference_in_changes_between_members_as_percent_of_their_mean_size": 11.7}}}, {"quantity": "the adiabatic ionisation energy, in eV", "methods_and_checks": ["Single points in PySCF, in a triple-zeta basis with diffuse functions (quadruple zeta for CCSD(T)), on ωB97X-D3(BJ) structures, with a shared spin–orbit shift and, unless the value is vertical, zero-point energy. A member may never have been made. Each ion has the lowest form that any start reached. Other isomers weren't searched for, and may lie lower. The check that follows covers only the members that are marked as within it. On 23 measured adiabatic ionisation energies of transition metals' compounds (small oxides, carbonyls, Cp compounds and three monofluorides), ωB97M-V is off by a mean of 0.22 eV (2.9%), which passes the limit of 5% that was set beforehand, as do its trends."], "members": [{"member": "TiCpH3 (X = H)", "note": "TiCpH3⁺ has 1 new H–H contact at a bonding distance (0.79 Å). So this value isn't comparable with an intact ion's.", "ωB97M-V": 6.69, "PBE0-D3(BJ)": 6.57, "r²SCAN-D4": 6.74, "B2GP-PLYP-D3(BJ)": 6.78, "CCSD(T)": 6.86}, {"member": "TiCpMe3 (X = Me)", "note": "TiCpMe3⁺ has 2 new Ti–H contacts at a bonding distance (2.09, 2.16 Å) and 1 new C–C contact at a bonding distance (1.53 Å). So this value isn't comparable with an intact ion's.", "ωB97M-V": 6.27, "PBE0-D3(BJ)": 6.21, "r²SCAN-D4": 6.49, "B2GP-PLYP-D3(BJ)": 6.47}, {"member": "TiCpF3 (X = F)", "ωB97M-V": 9.38, "PBE0-D3(BJ)": 9.34, "r²SCAN-D4": 9.21, "B2GP-PLYP-D3(BJ)": 9.45}, {"member": "TiCpCl3 (X = Cl)", "ωB97M-V": 9.33, "PBE0-D3(BJ)": 9.18, "r²SCAN-D4": 9.04, "B2GP-PLYP-D3(BJ)": 9.31}, {"member": "TiCpBr3 (X = Br)", "note": "In r²SCAN-D4 the adiabatic ionisation energy is above the vertical one, by up to 0.21 eV in electronic energy, which a method's own lowest structures and states couldn't give. These are single points on ωB97X-D3(BJ)'s, so at least one of the two values is poor there.", "ωB97M-V": 9.24, "PBE0-D3(BJ)": 9.11, "r²SCAN-D4": 9.14, "B2GP-PLYP-D3(BJ)": 9.24}, {"member": "TiCp(NH2)3 (X = NH2, amido)", "note": "TiCp(NH2)3⁺ has 1 new C–N contact at a bonding distance (1.49 Å). So this value isn't comparable with an intact ion's. The methods disagree on the form of TiCp(NH2)3⁺: another is lower in PBE0-D3(BJ), r²SCAN-D4 and B2GP-PLYP-D3(BJ), by up to 0.51 eV.", "ωB97M-V": 7.62, "PBE0-D3(BJ)": 7.57, "r²SCAN-D4": 7.76, "B2GP-PLYP-D3(BJ)": 8.06}, {"member": "TiCp(NMe2)3 (X = NMe2, dimethylamido)", "ωB97M-V": 6.55, "PBE0-D3(BJ)": 6.38, "r²SCAN-D4": 6.3, "B2GP-PLYP-D3(BJ)": 6.47}, {"member": "TiCp(OH)3 (X = OH, hydroxo)", "ωB97M-V": 8.28, "PBE0-D3(BJ)": 8.21, "r²SCAN-D4": 8.12, "B2GP-PLYP-D3(BJ)": 8.31}, {"member": "TiCp(OMe)3 (X = OMe, methoxo)", "ωB97M-V": 7.95, "PBE0-D3(BJ)": 7.84, "r²SCAN-D4": 7.72, "B2GP-PLYP-D3(BJ)": 7.88}], "agreement": {"margin": 0.05, "all methods": {"on_each_member's_sign": {"agree": 9, "disagree": 0}, "on_each_pair's_order": {"agree": 32, "disagree": 3, "too_close_to_tell": 1}}, "PBE0-D3(BJ) against ωB97M-V": {"on_each_member's_sign": {"agree": 9, "disagree": 0}, "on_each_pair's_order": {"agree": 35, "disagree": 0, "too_close_to_tell": 1}, "mean_difference": -0.1, "mean_absolute_difference_as_percent_of_the_mean_size": 1.3, "mean_absolute_difference_in_changes_between_members_as_percent_of_their_mean_size": 3.8}, "r²SCAN-D4 against ωB97M-V": {"on_each_member's_sign": {"agree": 9, "disagree": 0}, "on_each_pair's_order": {"agree": 32, "disagree": 2, "too_close_to_tell": 2}, "mean_difference": -0.0878, "mean_absolute_difference_as_percent_of_the_mean_size": 2.3, "mean_absolute_difference_in_changes_between_members_as_percent_of_their_mean_size": 14.5}, "B2GP-PLYP-D3(BJ) against ωB97M-V": {"on_each_member's_sign": {"agree": 9, "disagree": 0}, "on_each_pair's_order": {"agree": 33, "disagree": 1, "too_close_to_tell": 2}, "mean_difference": 0.0733, "mean_absolute_difference_as_percent_of_the_mean_size": 1.4, "mean_absolute_difference_in_changes_between_members_as_percent_of_their_mean_size": 12.0}}}, {"quantity": "the adiabatic electron affinity, in eV", "methods_and_checks": ["Single points in PySCF, in a triple-zeta basis with diffuse functions (quadruple zeta for CCSD(T)), on ωB97X-D3(BJ) structures, with a shared spin–orbit shift and, unless the value is vertical, zero-point energy. A member may never have been made. Each ion has the lowest form that any start reached. Other isomers weren't searched for, and may lie lower. The check that follows covers only the members that are marked as within it. On 36 measured adiabatic electron affinities of transition metals' compounds (mostly oxides and carbonyls, with only two halides), ωB97M-V is off by a mean of 0.20 eV (9.8%), which passes the limit of 12% that was set beforehand, as do its trends."], "members": [{"member": "TiCpH3 (X = H)", "ωB97M-V": 1.26, "PBE0-D3(BJ)": 1.17, "r²SCAN-D4": 1.09, "B2GP-PLYP-D3(BJ)": 0.99, "CCSD(T)": 1.08}, {"member": "TiCpMe3 (X = Me)", "ωB97M-V": 0.79, "PBE0-D3(BJ)": 0.65, "r²SCAN-D4": 0.52, "B2GP-PLYP-D3(BJ)": 0.51}, {"member": "TiCpF3 (X = F)", "ωB97M-V": 1.37, "PBE0-D3(BJ)": 1.17, "r²SCAN-D4": 0.86, "B2GP-PLYP-D3(BJ)": 1.13}, {"member": "TiCpCl3 (X = Cl)", "ωB97M-V": 2.41, "PBE0-D3(BJ)": 2.15, "r²SCAN-D4": 1.89, "B2GP-PLYP-D3(BJ)": 1.89}, {"member": "TiCpBr3 (X = Br)", "ωB97M-V": 2.64, "PBE0-D3(BJ)": 2.35, "r²SCAN-D4": 2.09, "B2GP-PLYP-D3(BJ)": 1.99}, {"member": "TiCp(NH2)3 (X = NH2, amido)", "ωB97M-V": 0.45, "PBE0-D3(BJ)": 0.25, "r²SCAN-D4": 0.07, "B2GP-PLYP-D3(BJ)": 0.1}, {"member": "TiCp(NMe2)3 (X = NMe2, dimethylamido)", "ωB97M-V": 0.77, "PBE0-D3(BJ)": 0.61, "r²SCAN-D4": 0.41, "B2GP-PLYP-D3(BJ)": 0.28}, {"member": "TiCp(OH)3 (X = OH, hydroxo)", "ωB97M-V": 0.72, "PBE0-D3(BJ)": 0.52, "r²SCAN-D4": 0.29, "B2GP-PLYP-D3(BJ)": 0.43}, {"member": "TiCp(OMe)3 (X = OMe, methoxo)", "ωB97M-V": 0.7, "PBE0-D3(BJ)": 0.49, "r²SCAN-D4": 0.27, "B2GP-PLYP-D3(BJ)": 0.29}], "agreement": {"margin": 0.05, "all methods": {"on_each_member's_sign": {"agree": 9, "disagree": 0}, "on_each_pair's_order": {"agree": 31, "disagree": 2, "too_close_to_tell": 3}}, "PBE0-D3(BJ) against ωB97M-V": {"on_each_member's_sign": {"agree": 9, "disagree": 0}, "on_each_pair's_order": {"agree": 32, "disagree": 0, "too_close_to_tell": 4}, "mean_difference": -0.194, "mean_absolute_difference_as_percent_of_the_mean_size": 15.8, "mean_absolute_difference_in_changes_between_members_as_percent_of_their_mean_size": 8.0}, "r²SCAN-D4 against ωB97M-V": {"on_each_member's_sign": {"agree": 9, "disagree": 0}, "on_each_pair's_order": {"agree": 32, "disagree": 1, "too_close_to_tell": 3}, "mean_difference": -0.402, "mean_absolute_difference_as_percent_of_the_mean_size": 32.6, "mean_absolute_difference_in_changes_between_members_as_percent_of_their_mean_size": 16.7}, "B2GP-PLYP-D3(BJ) against ωB97M-V": {"on_each_member's_sign": {"agree": 9, "disagree": 0}, "on_each_pair's_order": {"agree": 32, "disagree": 0, "too_close_to_tell": 4}, "mean_difference": -0.389, "mean_absolute_difference_as_percent_of_the_mean_size": 31.5, "mean_absolute_difference_in_changes_between_members_as_percent_of_their_mean_size": 18.7}}}, {"quantity": "the peak of the total cross section for ionisation by electrons, in Å²", "methods_and_checks": ["The binary-encounter-Bethe (BEB) model, on PySCF's Hartree–Fock orbitals with its threshold moved to DFT's ionisation energy, or on G₀W₀'s levels from ωB97X-D3(BJ). Both have core potentials beyond Ne. On 1 measured peak cross section of a transition metal's compound, BEB on Hartree–Fock's levels is off by 0.30 Å² (2.0%), but that is too few to judge."], "members": [{"member": "TiCpH3 (X = H)", "BEB on Hartree–Fock's levels": 15.1, "BEB on G₀W₀'s levels": 16.9}, {"member": "TiCpMe3 (X = Me)", "BEB on Hartree–Fock's levels": 23.3, "BEB on G₀W₀'s levels": 26.6}, {"member": "TiCpF3 (X = F)", "BEB on Hartree–Fock's levels": 14.9, "BEB on G₀W₀'s levels": 17.5}, {"member": "TiCpCl3 (X = Cl)", "BEB on Hartree–Fock's levels": 22.0, "BEB on G₀W₀'s levels": 25.3}, {"member": "TiCpBr3 (X = Br)", "BEB on Hartree–Fock's levels": 24.7, "BEB on G₀W₀'s levels": 28.1}, {"member": "TiCp(NH2)3 (X = NH2, amido)", "BEB on Hartree–Fock's levels": 22.0, "BEB on G₀W₀'s levels": 25.7}, {"member": "TiCp(NMe2)3 (X = NMe2, dimethylamido)", "BEB on Hartree–Fock's levels": 37.7, "BEB on G₀W₀'s levels": 43.9}, {"member": "TiCp(OH)3 (X = OH, hydroxo)", "BEB on Hartree–Fock's levels": 18.4, "BEB on G₀W₀'s levels": 21.8}, {"member": "TiCp(OMe)3 (X = OMe, methoxo)", "BEB on Hartree–Fock's levels": 26.0, "BEB on G₀W₀'s levels": 30.7}], "agreement": {"BEB on G₀W₀'s levels against BEB on Hartree–Fock's levels": {"on_each_member's_sign": {"agree": 9, "disagree": 0}, "on_each_pair's_order": {"agree": 34, "disagree": 1, "too_close_to_tell": 1}, "mean_difference": 3.6, "mean_absolute_difference_as_percent_of_the_mean_size": 15.9, "mean_absolute_difference_in_changes_between_members_as_percent_of_their_mean_size": 18.0}}}, {"quantity": "the mean static electronic polarisability, in Å³", "methods_and_checks": ["ωB97M-V without its VV10 term, in PySCF, with all electrons in x2c-TZVPPall and diffuse functions. The polarisability is the electronic part alone, from the dipole in small static fields. The check that follows covers only the members that are marked as within it. On 16 measured polarisabilities (of hydrides, halides, three metallocenes and OsO4), ωB97M-V is off by a mean of 0.31 Å³ (3.6%), which passes the limit of 6% that was set beforehand, as do its trends."], "members": [{"member": "TiCpH3 (X = H)", "ωB97M-V": 13.9}, {"member": "TiCpMe3 (X = Me)", "ωB97M-V": 19.5}, {"member": "TiCpF3 (X = F)", "ωB97M-V": 12.4}, {"member": "TiCpCl3 (X = Cl)", "ωB97M-V": 19.3}, {"member": "TiCpBr3 (X = Br)", "ωB97M-V": 22.8}, {"member": "TiCp(NH2)3 (X = NH2, amido)", "ωB97M-V": 17.6}, {"member": "TiCp(NMe2)3 (X = NMe2, dimethylamido)", "ωB97M-V": 29.5}, {"member": "TiCp(OH)3 (X = OH, hydroxo)", "ωB97M-V": 14.8}, {"member": "TiCp(OMe)3 (X = OMe, methoxo)", "ωB97M-V": 21.0}]}]}